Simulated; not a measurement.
{"formula": "La4MnSi3O13", "space_group": "P6_3", "property": "magnetic ground state among collinear orders", "method": {"name": "r²SCAN+U (U = 1.7 eV on Mn)", "program": "dft", "known_error": "On oxides and halides with a U in our tests, it told rightly whether a magnet has a net moment or is an antiferromagnet in 158 of 184, missed measured ordered moments by 0.3 μB on average, and gave an order to 10 of 11 that really have none. Its competing phases and elements may have used any of our builds. Put on one zero, their energies agreed within 0.13 meV per atom in nine of ten, but about one magnetic run in fifty ended in another state."}, "notes": ["The moments are spins alone, and a site's is that within a sphere whose radius is about 0.4 of its atom's shortest bond.", "In our tests on oxides of divalent Mn or Ni, the gap in r²SCAN with a U was mostly too narrow, by up to 1.8 eV."], "caution": "Some of these results are doubtful; see the notes after them.", "values": {"magnetic_order": "ferromagnetic", "kind_of_order_is_decided_in_this_method": false, "net_moment_μB_per_formula_unit": 5.0, "magnetisation_T": 0.21, "site_moments_μB": {"Mn": 4.34}}, "structure": {"cell": {"a": 9.596, "c": 7.036}, "sites": [["La", "2b", "1/3", "2/3", 0], ["La", "6c", 0.0159, 0.2444, 0.2539], ["Mn", "2b", "1/3", "2/3", 0.4968], ["Si", "6c", 0.0291, 0.4046, 0.7565], ["O", "2a", 0, 0, 0.3213], ["O", "6c", 0.0541, 0.2971, 0.594], ["O", "6c", 0.1099, 0.3769, 0.9472], ["O", "6c", 0.1318, 0.597, 0.7152], ["O", "6c", 0.163, 0.6661, 0.2797]], "relaxed_in": "r²SCAN+U (U = 1.7 eV on Mn)", "starting_structure": "a guess, made by putting other elements into another crystal's structure, and relaxing or resizing it with learned potentials"}, "ground_state": {"method": "r²SCAN+U", "program": "dft", "energy_above_hull_meV_per_atom": 0}, "notes_on_the_results": {"notes": ["The lowest orders that were compared lie within 1 meV per magnetic atom of each other, so in this method the crystal would order only below about 10 K, if at all, unless other pairs of spins couple more strongly.", "The magnetic order is undecided, since the lowest states are too close to rank with confidence. One of them has opposed spins and no net moment, and the values are for another.", "This is the lowest state found from five collinear starts. The gap depends on the order: in r²SCAN+U and on the same k-points, another state, with opposed spins and no net moment, has a gap that is 0.08 eV wider."]}}